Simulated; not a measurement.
{"formula": "Mo2O5", "space_group": "Pmmn", "property": "relaxed structure and formation energy", "method": {"name": "r²SCAN+U+rVV10 (U = 2.7 eV on Mo)", "program": "dft", "known_error": "On oxides and halides with a U in our tests, it missed measured formation enthalpies by 0.03 eV per atom and volumes by 2% on average. Its competing phases and elements may have used any of our builds. Put on one zero, their energies agreed within 0.13 meV per atom in nine of ten, but about one magnetic run in fifty ended in another state."}, "notes": ["DFT took every step of the relaxation. No distortion of lower symmetry was looked for, except any that an order of spins or orbitals brings, so the crystal may be unstable against one.", "The hull is built from a list of measured and predicted phases of these elements, in the same method. Most of those were relaxed by a learned potential and then loosely by DFT, which in a few left the potential's cell as it was.", "The energies of the metals with a U, and of O₂, F₂ and Cl₂, each have a shift that is fitted to measured formation enthalpies.", "A label such as O1 counts that element's sites, in the structure's order.", "The formation energy is relative to Mo's fitted energy and O₂'s fitted energy.", "r²SCAN+U+rVV10 can choose the wrong magnetic order, or give one to a crystal that really has none.", "A U can give moments to a compound with one d electron that really has none, as it does the metal SrVO₃, and VO₂, whose ions really pair."], "caution": "Some of these results are doubtful; see the notes after them.", "structure": {"origin_choice": 2, "cell": {"a": 3.867, "b": 12.201, "c": 4.031}, "sites": [["Mo", "4e", 0.25, 0.0984, 0.1066], ["O", "2a", 0.25, 0.25, 1.018], ["O", "4e", 0.25, 0.0972, 0.5287], ["O", "4e", 0.25, 0.5677, 0.9937]], "relaxed_in": "r²SCAN+U+rVV10 (U = 2.7 eV on Mo)", "before_relaxation": {"source": "a calculated one from the Materials Project", "space_group": "Pmmn", "origin_choice": 2, "cell": {"a": 3.935, "b": 12.271, "c": 4.373}, "sites": [["Mo", "4e", 0.25, 0.0984, 0.1083], ["O", "2a", 0.25, 0.25, 0.9987], ["O", "4e", 0.25, 0.1014, 0.5023], ["O", "4e", 0.25, 0.5676, 0.9948]]}}, "values": {"formation_energy_eV_per_atom": -1.899, "energy_above_hull_meV_per_atom": 63, "band_gap_eV": 1.24, "gap_is_direct": false, "least_direct_gap_eV": 1.45, "density_g_per_cm3": 4.75, "volume_Å3_per_atom": 13.59, "magnetic_order": "antiferromagnetic", "kind_of_order_is_decided_in_this_method": true, "net_moment_μB_per_formula_unit": 0.0, "dimensions_of_bonding": 3, "is_polar": false, "nearest_neighbours_Å": {"Mo–O": 1.7}, "neighbours": {"Mo": "6 O (5 at 1.70 to 2.08 and 1 at 2.33 Å) [MoO₆ octahedron, uneven bonds, angles 77 to 102°]", "O1": "2 Mo at 1.88 Å (158° apart)", "O2": "2 Mo at 1.70 and 2.33 Å (179° apart)", "O3": "3 Mo (2 at 2.01 and 1 at 2.08 Å)"}, "shortest_distances_of_other_pairs_Å": {"Mo–Mo": 3.2}, "lowest_mixture_of_other_formulas": [{"formula": "MoO3", "space_group": "P2_1/c", "share_of_atoms": 0.571, "formation_energy_eV_per_atom": -1.882, "structure_is_from": "the Materials Project"}, {"formula": "MoO2", "space_group": "P4_2/mnm", "share_of_atoms": 0.429, "formation_energy_eV_per_atom": -2.067, "structure_is_from": "the Materials Project"}], "energy_above_that_mixture_meV_per_atom": 63}, "notes_on_the_results": {"notes": ["Through its 6 O, Mo shares edges with 2 Mo, and corners with 5 Mo (Mo–O–Mo 148 to 179°).", "The crystal's strongest bonds, judged by their lengths, formed layers before its relaxation, and now form a three-dimensional network. A bond that joins them, Mo–O, has shortened from 2.65 to 2.33 Å.", "Started from a learned potential's guess instead, DFT relaxes the crystal into another form, which isn't clearly lower.", "The MoO₃ in the mixture lies 24 meV per atom below a measured form, which is in space group Pnma (COD 9014987).", "Another structure of this formula, one from the Materials Project in space group Cmmm, lies 9 meV per atom above the crystal.", "Occupations of the d shells' natural orbitals, out of 1 for each spin, with U = 2.7 eV on Mo: Mo, majority 0.94, 0.40, 0.37 × 2, 0.34 and minority 0.37, 0.33, 0.32, 0.31, 0.25.", "The electrons with a U may settle in several states, and this is the lowest that a search found in this cell.", "The band gap is indirect, from the zone-boundary point k = (0, 0, 0.5) to a point near k = (0.22, 0.38, 0). The least direct gap lies at a point near k = (0.22, 0.49, 0). Here k is in the reciprocal axes of the conventional cell.", "A U works against bonds between atoms of Mo or W, and favours moments in their place. In our tests the U stretched the Mo–Mo pairs of four halides 0.6 to 0.7 Å beyond their measured lengths, which r²SCAN alone missed by 0.2 to 0.3. It stretched two other crystals' by 0.2, and left several as they were. In this crystal, atoms of Mo or W have moments, and their polyhedra share edges or faces. Not all such neighbours really bond. But if these do, their moments, their couplings and the gap may be false, and a form with shorter bonds may be more stable. An oxide may also seem much more stable than it is: of 36 with such moments, the U lowered the energy above the hull in 28, and by over 100 meV per atom in 11.", "The gap in r²SCAN+U+rVV10 may be too narrow, but a U on Mo or W can also open a gap in a crystal that is really a metal."]}, "run_times": {"relaxation_and_ground_state": ["The learned potential PET-MAD, first guess at the structure, which DFT may not use (14 atoms): 18 s on 4 vCPUs (AMD EPYC).", "r²SCAN+U+rVV10 single point, 29 runs (14 atoms): from 8 s (32 k-points, spin-polarised, light settings) to 30 s (112 k-points, spin-polarised, light settings) on 4 vCPUs (AMD EPYC), summing to 8.0 min.", "r²SCAN+U+rVV10 single point, 28 runs (spin-polarised): from 6 s (28 atoms, 30 k-points, light settings) to 33 s (14 atoms, 112 k-points, light settings) on 16 vCPUs (AMD EPYC), summing to 5.7 min.", "r²SCAN+U+rVV10 search for the lowest filling of the orbitals, 4 runs (14 atoms, spin-polarised, light settings): from 15 s to 2.5 min (both of those: 18 k-points) on 4 vCPUs (AMD EPYC), summing to 4.3 min.", "r²SCAN+U+rVV10 relaxation, 18 runs: from 9 s (14 atoms, 50 k-points, spin-polarised, 2 steps) to 90 s (14 atoms, 196 k-points, spin-polarised, 16 steps) on 16 vCPUs (AMD EPYC), summing to 9.4 min.", "r²SCAN+U+rVV10 single point (28 atoms, 56 k-points, spin-polarised, light settings): 27 s on 16 vCPUs (AMD EPYC).", "r²SCAN+U+rVV10 single point (28 atoms, 240 k-points, spin-polarised): 2.3 min on 32 vCPUs (AMD EPYC).", "r²SCAN+U+rVV10 relaxation, 3 runs (28 atoms, spin-polarised): from 5.2 min (240 k-points, 3 steps) to 8.7 min (120 k-points, 8 steps) on 32 vCPUs (AMD EPYC), summing to 20 min.", "r²SCAN+U+rVV10 single point with band energies, 3 runs (14 atoms, 196 k-points, spin-polarised): from 13 s (bands at 17 k-points) to 18 s (bands at 118 k-points) on 16 vCPUs (AMD EPYC), summing to 45 s.", "Together these used 17 vCPU-hours."]}}